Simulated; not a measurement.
{"formula": "Cu3V4S8", "space_group": "Cm", "property": "Raman spectrum", "method": {"name": "harmonic modes at Γ, from force constants by displacements in r²SCAN", "program": "The DFT code, with our own scripts for the modes and their symmetries", "known_error": "In our tests on 8 metals, half of 23 measured Raman lines were met within 2.1%, but three were 13 to 15% off; none of those crystals had an imaginary mode at Γ."}, "notes": ["Only a few kinds of bond are examined in naming a mode's motion, so it may also stretch others.", "The lines' areas aren't calculated.", "Scattering by magnons is left out.", "A negative frequency is an imaginary one.", "The k-points can move a metal's low modes far: in our tests a denser mesh raised one by half in one metal, and made a large imaginary one real in another.", "Wavevectors q are in the reciprocal axes of the conventional cell.", "The remaining notes are on the crystal's structure and ground state.", "Without a U, r²SCAN can turn an insulating sulfide or selenide with moments into a metal, as r²SCAN did GaV₄S₈ in our tests, though most such metals had no gap in HSE06 either.", "r²SCAN can give a metal moments that are too large, or that the real one lacks, and can choose the wrong order."], "caution": "Some of these results are doubtful; see the notes after them.", "values": {"lines_allowed_by_symmetry": 42, "strongest_line_cm-1": null, "strongest_line_percent_of_area": null, "strongest_line_efficiency_1e-9_per_cm_per_sr": null, "total_efficiency_1e-9_per_cm_per_sr": null, "lines": [{"frequency_cm-1": -130, "symmetry": "A″", "kinetic_energy_and_motion": "V 77%, S 19%"}, {"frequency_cm-1": 83, "symmetry": "A″", "kinetic_energy_and_motion": "Cu 84%"}, {"frequency_cm-1": 83, "symmetry": "A′", "kinetic_energy_and_motion": "Cu 78%"}, {"frequency_cm-1": 89, "symmetry": "A″", "kinetic_energy_and_motion": "Cu 75%"}, {"frequency_cm-1": 91, "symmetry": "A′", "kinetic_energy_and_motion": "Cu 82%"}, {"frequency_cm-1": 98, "symmetry": "A′", "kinetic_energy_and_motion": "Cu 58%, V 26%, S 16%"}, {"frequency_cm-1": 101, "symmetry": "A″", "kinetic_energy_and_motion": "Cu 68%, V 21%"}, {"frequency_cm-1": 121, "symmetry": "A″", "kinetic_energy_and_motion": "V 52%, S 26%, Cu 22%"}, {"frequency_cm-1": 130, "symmetry": "A′", "kinetic_energy_and_motion": "V 64%, S 20%, Cu 15%"}, {"frequency_cm-1": 134, "symmetry": "A′", "kinetic_energy_and_motion": "Cu 57%, V 25%, S 18%"}, {"frequency_cm-1": 141, "symmetry": "A″", "kinetic_energy_and_motion": "Cu 41%, V 35%, S 23%"}, {"frequency_cm-1": 161, "symmetry": "A′", "kinetic_energy_and_motion": "V 68%, S 24%"}, {"frequency_cm-1": 175, "symmetry": "A″", "kinetic_energy_and_motion": "V 54%, S 28%, Cu 18%"}, {"frequency_cm-1": 176, "symmetry": "A′", "kinetic_energy_and_motion": "V 41%, S 38%, Cu 20%"}, {"frequency_cm-1": 182, "symmetry": "A″", "kinetic_energy_and_motion": "V 47%, S 33%, Cu 20%"}, {"frequency_cm-1": 183, "symmetry": "A′", "kinetic_energy_and_motion": "S 48%, V 40%"}, {"frequency_cm-1": 200, "symmetry": "A′", "kinetic_energy_and_motion": "V 46%, S 37%, Cu 17%"}, {"frequency_cm-1": 214, "symmetry": "A′", "kinetic_energy_and_motion": "S 66%, V 19%; stretches Cu–S"}, {"frequency_cm-1": 242, "symmetry": "A″", "kinetic_energy_and_motion": "S 89%"}, {"frequency_cm-1": 248, "symmetry": "A′", "kinetic_energy_and_motion": "S 60%, V 20%, Cu 19%; stretches Cu–S and V–S"}, {"frequency_cm-1": 254, "symmetry": "A″", "kinetic_energy_and_motion": "S 74%, V 19%; stretches V–S and Cu–S"}, {"frequency_cm-1": 255, "symmetry": "A′", "kinetic_energy_and_motion": "S 58%, V 23%, Cu 18%; stretches Cu–S and V–S"}, {"frequency_cm-1": 258, "symmetry": "A′", "kinetic_energy_and_motion": "S 90%"}, {"frequency_cm-1": 259, "symmetry": "A″", "kinetic_energy_and_motion": "S 83%; stretches V–S"}, {"frequency_cm-1": 264, "symmetry": "A′", "kinetic_energy_and_motion": "S 72%, V 27%; stretches V–S"}, {"frequency_cm-1": 266, "symmetry": "A″", "kinetic_energy_and_motion": "S 83%; stretches V–S"}, {"frequency_cm-1": 271, "symmetry": "A″", "kinetic_energy_and_motion": "S 80%, V 17%; stretches V–S"}, {"frequency_cm-1": 286, "symmetry": "A″", "kinetic_energy_and_motion": "S 75%, V 23%; stretches V–S"}, {"frequency_cm-1": 288, "symmetry": "A′", "kinetic_energy_and_motion": "S 75%, V 23%; stretches V–S"}, {"frequency_cm-1": 291, "symmetry": "A″", "kinetic_energy_and_motion": "S 62%, V 36%; stretches V–S"}, {"frequency_cm-1": 297, "symmetry": "A′", "kinetic_energy_and_motion": "S 66%, V 33%; stretches V–S"}, {"frequency_cm-1": 299, "symmetry": "A′", "kinetic_energy_and_motion": "S 76%, V 19%; stretches V–S"}, {"frequency_cm-1": 302, "symmetry": "A′", "kinetic_energy_and_motion": "S 76%, V 19%; stretches V–S"}, {"frequency_cm-1": 307, "symmetry": "A″", "kinetic_energy_and_motion": "S 85%; stretches V–S"}, {"frequency_cm-1": 313, "symmetry": "A′", "kinetic_energy_and_motion": "S 64%, V 34%; stretches V–S"}, {"frequency_cm-1": 335, "symmetry": "A′", "kinetic_energy_and_motion": "S 89%; stretches V–S and Cu–S"}, {"frequency_cm-1": 341, "symmetry": "A′", "kinetic_energy_and_motion": "S 88%; stretches V–S and Cu–S"}, {"frequency_cm-1": 345, "symmetry": "A″", "kinetic_energy_and_motion": "S 86%; stretches Cu–S and V–S"}, {"frequency_cm-1": 374, "symmetry": "A″", "kinetic_energy_and_motion": "S 83%; stretches V–S and Cu–S"}, {"frequency_cm-1": 380, "symmetry": "A′", "kinetic_energy_and_motion": "S 77%, V 16%; stretches V–S and Cu–S"}, {"frequency_cm-1": 382, "symmetry": "A′", "kinetic_energy_and_motion": "S 74%, V 17%; stretches V–S and Cu–S"}, {"frequency_cm-1": 397, "symmetry": "A′", "kinetic_energy_and_motion": "S 64%, V 36%; stretches V–S"}], "optical_modes_by_where_symmetry_allows_them": {"Raman and infrared": "24A′ + 18A″"}}, "structure": {"cell": {"a": 12.193, "b": 6.906, "c": 7.264, "beta": 123.8}, "sites": [["Cu", "2a", 0, 0, 0], ["Cu", "4b", 0.2412, 0.2444, 0.0008], ["V", "2a", 0.3554, 0, 0.5824], ["V", "2a", 0.8371, 0, 0.5677], ["V", "4b", 0.1092, 0.2765, 0.561], ["S", "2a", 0.0912, 0, 0.7892], ["S", "2a", 0.1183, 0, 0.3636], ["S", "2a", 0.6056, 0, 0.3193], ["S", "2a", 0.5984, 0, 0.8072], ["S", "4b", 0.3479, 0.2494, 0.8139], ["S", "4b", 0.3691, 0.2474, 0.365]], "relaxed_in": "r²SCAN", "starting_structure": "a measured one from the Crystallography Open Database"}, "ground_state": {"method": "r²SCAN", "program": "dft", "energy_above_hull_meV_per_atom": 73, "magnetic_order": "ferromagnetic", "kind_of_order_is_decided_in_this_method": false}, "notes_on_the_results": {"notes": ["In r²SCAN the crystal has no gap, so any laser would be in resonance.", "An imaginary frequency means that in r²SCAN the crystal would distort along that vibration. Moving the atoms along the vibration at 130i cm⁻¹ would lower the space group to P1.", "Its harmonic spectrum, by frozen waves, has a mode of 133i cm⁻¹ at q = (0, 0, 1/2), so the crystal may distort at 0 K, and all of this is for the undistorted structure. r²SCAN can invent an imaginary mode in a magnetic metal: in our test it gave a stable ferromagnet (hcp Co) a large one, in two programs.", "The remaining notes are on the crystal's structure and ground state.", "Its volume ends 6% larger than in the measured structure from which it began, which is beyond the usual error.", "The magnetic order is undecided, since the lowest states are too close to rank with confidence."]}, "run_times": {"this_property": ["r²SCAN finite-difference Γ-point phonons with their ground state (15 atoms, 7×7×7 k-mesh, spin-polarised): 1.8 h on 16 vCPUs (Intel Xeon)."]}}